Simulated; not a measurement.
{"formula": "Ca2NiCoSi4O12", "space_group": "C2", "property": "Bader charges", "method": {"name": "r²SCAN+U (U = 2.4 eV on Ni and 2.3 eV on Co), with Bader's analysis of the density", "program": "our DFT code", "known_error": "In our tests on over 100 crystals, our DFT code's and VASP's mean charges of an element differed by 0.01 e in the median, and by about 0.3 e at most, in perchlorates, where our DFT code's match a calculation with all the electrons."}, "notes": ["Sites are numbered by element in the order of the structure's list, and are given only where an element's atoms differ by 0.05 e or more.", "A Bader charge is not an oxidation state: in a salt it's usually smaller, and in an alloy it also counts how the atoms share the space.", "Our own script averages the atoms' charges, and gives any maximum of the density on a bond between two like atoms of a non-metal or metalloid to those atoms.", "The remaining notes are on the crystal's structure and ground state.", "In our tests on oxides, the gap in r²SCAN with a U missed measured ones by 0.5 eV on average, and was about as often too wide as too narrow.", "r²SCAN+U can choose the wrong magnetic order, or give one to a crystal that really has none."], "structure": {"cell": {"a": 9.801, "b": 8.915, "c": 5.249, "beta": 105.81}, "sites": [["Ca", "2a", 0, 0, 0], ["Ca", "2b", 0, 0.4039, 0.5], ["Ni", "2a", 0, 0.6106, 0], ["Co", "2b", 0, 0.7936, 0.5], ["Si", "4c", 0.2131, 0.1092, 0.521], ["Si", "4c", 0.2124, 0.295, 0.0194], ["O", "4c", 0.1167, 0.6134, 0.3915], ["O", "4c", 0.1174, 0.7893, 0.8982], ["O", "4c", 0.1386, 0.4524, 0.9284], ["O", "4c", 0.1398, 0.952, 0.4283], ["O", "4c", 0.1482, 0.1832, 0.755], ["O", "4c", 0.1498, 0.2208, 0.2561]], "relaxed_in": "r²SCAN+U (U = 2.4 eV on Ni and 2.3 eV on Co)", "starting_structure": "a calculated one from the Materials Project"}, "values": {"mean_charges_e": {"Ca": 1.64, "Ni": 1.4, "Co": 1.46, "Si": 3.32, "O": -1.62}, "charges_of_unlike_sites_e": {"O1": -1.56, "O2": -1.56, "O3": -1.59, "O4": -1.6, "O5": -1.7, "O6": -1.7}, "mean_basin_volumes_Å3": {"Ca": 11.6, "Ni": 8.7, "Co": 8.9, "Si": 2.8, "O": 14.0}}, "ground_state": {"method": "r²SCAN+U", "program": "our DFT code", "energy_above_hull_meV_per_atom": 0, "magnetic_order": "antiferromagnetic"}, "run_times": {"this_property": ["Our DFT code, r²SCAN+U single point with Bader charges (40 atoms, 96 k-points, spin-polarised): 2.1 min on 16 vCPUs (AMD EPYC)."]}}